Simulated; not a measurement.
{"formula": "Ba2NiTe4O10Cl2", "space_group": "P-1", "property": "lattice thermal conductivity", "of": {"temperature_K": 600}, "method": {"name": "the phonons' Boltzmann equation with three-phonon, four-phonon and isotope scattering but none by spins, and wave-like tunnelling between branches, on forces from r²SCAN+U", "program": "The DFT code, phono3py 4.13 and FourPhonon 1.3, with our own scripts for the force constants", "known_error": "In our test of r²SCAN near 300 K on 7 crystals with such strongly damped phonons, it was typically a factor of 1.4 from the measured value, and mostly too low. None of those was a metal or a magnet, or held hydrogen."}, "notes": ["The crystal is taken as perfectly ordered, and any mixing of its elements on one kind of site, as in a solid solution, would usually lower the conductivity, and greatly if their masses differ widely.", "The conductivity is a mean over directions, for the perfect lattice as it is at 0 K, whether or not that survives to this temperature.", "The force constants were fitted to the forces in 70 randomly displaced supercells, with Born charges found by perturbation theory with PBEsol+U, on the crystal as relaxed in that, with a U of 6.2 eV on Ni.", "The forces are those of the antiferromagnetic state that was calculated, at 0 K. Heat that the spins carry is left out, and so is their scattering of phonons. That scattering would lower the lattice's part, above all where the spins are disordered. In our test at 300 K, MnF₂, MnO and MnTe, and NiO and Fe₂O₃ with a U, came out at 0.7 to 1.4 times their measured conductivities, but Cr₂O₃ at 3.4 times.", "The strongest bonds set the cubic forces' share, which says little of a loosely held atom.", "The carriers' medians are weighted by the heat that each mode carries, and that of the free path needn't be the product of the other two. These medians follow whichever modes still carry the heat, so more scattering can raise them.", "The carriers' speed along a direction is only its part that way, and the figures that name no direction are of the mean.", "Branches are counted from the lowest at each wavevector.", "The phonons' mesh has 315 wavevectors, and a listed mode's share of the heat is that of all its equivalent wavevectors together. The modes nearest Γ also stand for the longer waves that the mesh misses, so their shares, and those of the lowest frequencies, depend on the mesh. The four-phonon rates are sampled at random, so the lifetime and share of a mode that is scattered mostly that way can be far off.", "Tunnelling between branches is in the conductivity, and is left out of the shares of the heat and of the medians.", "An element's sites are numbered in the order in which the structure lists them.", "The heat capacity and the diffusivity too are the vibrations' alone.", "Wavevectors q are in the reciprocal axes of the conventional cell.", "The values leave out spin–orbit coupling.", "The remaining notes are on the crystal's structure and ground state.", "In our tests on oxides of divalent Mn or Ni, the gap in r²SCAN with a U was mostly too narrow, by up to 1.8 eV.", "r²SCAN+U can choose the wrong magnetic order, or give one to a crystal that really has none."], "caution": "Some of these results are doubtful; see the notes after them.", "structure": {"cell": {"a": 5.531, "b": 7.846, "c": 8.992, "alpha": 92.51, "beta": 101.71, "gamma": 111.06}, "sites": [["Ba", "2i", 0.2875, 0.1661, 0.3883], ["Ni", "1a", 0, 0, 0], ["Te", "2i", 0.0478, 0.6267, 0.362], ["Te", "2i", 0.4725, 0.8129, 0.1024], ["Cl", "2i", 0.1449, 0.3323, 0.0897], ["O", "2i", 0.1352, 0.8373, 0.4951], ["O", "2i", 0.1621, 0.0725, 0.8154], ["O", "2i", 0.2363, 0.5104, 0.4963], ["O", "2i", 0.3759, 0.0221, 0.1144], ["O", "2i", 0.4032, 0.7569, 0.3037]], "relaxed_in": "r²SCAN+U (U = 2.4 eV on Ni)", "starting_structure": "a calculated one from the Open Quantum Materials Database"}, "values": {"conductivity_W_per_m_K": 1.1, "conductivity_by_axis_W_per_m_K": {"a": 1.1, "b": 0.85, "c": 1.3}, "principal_conductivities_W_per_m_K": [0.66, 0.86, 1.7], "isotopically_pure_conductivity_W_per_m_K": 1.1, "conductivity_in_100_nm_grains_W_per_m_K": 0.99, "conductivity_by_axis_within_one_100_nm_grain_W_per_m_K": {"a": 1.0, "b": 0.79, "c": 1.2}, "frequency_below_which_heat_is_carried_in_100_nm_grains_cm-1": {"50%": 40, "90%": 331}, "percent_of_heat_by_the_lowest_three_branches_in_100_nm_grains": 61, "lattice_thermal_diffusivity_mm2_per_s": 0.51, "isochoric_heat_capacity_MJ_per_m3_K": 2.1, "heat_carriers": {"median_free_path_nm": 7.2, "median_speed_km_per_s": 1.9, "median_lifetime_ps": 3.6, "percent_of_heat_capacity_that_carries_half_the_heat": 0.89}, "heat_carriers_along_the_best_direction": {"median_speed_km_per_s": 1.6, "median_lifetime_ps": 3.2, "percent_of_heat_capacity_that_carries_half_the_heat": 0.79}, "heat_carriers_along_the_worst_direction": {"median_speed_km_per_s": 1.3, "median_lifetime_ps": 5.8, "percent_of_heat_capacity_that_carries_half_the_heat": 0.32}, "frequency_below_which_heat_is_carried_cm-1": {"50%": 38, "90%": 290}, "percent_of_heat_by_frequency_cm-1": {"0 to 50": 64, "50 to 100": 14, "100 to 150": 5, "150 to 200": 2, "200 to 250": 2, "250 to 300": 3, "300 to 350": 2, "350 to 400": 2, "400 to 450": 1, "450 to 500": 0, "over 500": 5}, "percent_of_heat_by_branch": {"1": 21, "2": 22, "3": 22, "4": 3, "5": 2, "6": 2, "7 to 57": 27}, "modes_that_carry_the_most_heat": [{"branch": 3, "at": "q = (0, 1/7, 0)", "equivalent_wavevectors": 2, "frequency_cm-1": 25, "speed_km_per_s": 3.9, "lifetime_ps": 11, "percent_of_heat": 3.0}, {"branch": 3, "at": "q = (1/9, 2/63, 0)", "equivalent_wavevectors": 2, "frequency_cm-1": 32, "speed_km_per_s": 4.2, "lifetime_ps": 8.3, "percent_of_heat": 2.8}, {"branch": 3, "at": "q = (1/9, −1/9, 0)", "equivalent_wavevectors": 2, "frequency_cm-1": 25, "speed_km_per_s": 3.5, "lifetime_ps": 11, "percent_of_heat": 2.7}, {"branch": 3, "at": "q = (0, 0, 1/5)", "equivalent_wavevectors": 2, "frequency_cm-1": 27, "speed_km_per_s": 3.6, "lifetime_ps": 8.1, "percent_of_heat": 2.4}, {"branch": 2, "at": "q = (0, 0, 1/5)", "equivalent_wavevectors": 2, "frequency_cm-1": 18, "speed_km_per_s": 2.4, "lifetime_ps": 14, "percent_of_heat": 1.9}, {"branch": 2, "at": "q = (0, 1/7, 0)", "equivalent_wavevectors": 2, "frequency_cm-1": 15, "speed_km_per_s": 2.2, "lifetime_ps": 18, "percent_of_heat": 1.6}, {"branch": 2, "at": "q = (1/9, 2/63, 0)", "equivalent_wavevectors": 2, "frequency_cm-1": 20, "speed_km_per_s": 2.5, "lifetime_ps": 12, "percent_of_heat": 1.5}, {"branch": 2, "at": "q = (1/9, −1/9, 0)", "equivalent_wavevectors": 2, "frequency_cm-1": 17, "speed_km_per_s": 2.4, "lifetime_ps": 13, "percent_of_heat": 1.5}], "heat_capacity_weighted_anharmonic_linewidth_percent_of_frequency": 6.9, "cubic_forces_at_classical_thermal_displacements_percent_of_harmonic": 22, "four_phonon_percent_of_heat_carrying_phonons_scattering": 16, "tunnelling_percent_of_conductivity": 39}, "ground_state": {"method": "r²SCAN+U", "program": "dft", "energy_above_hull_meV_per_atom": 0, "magnetic_order": "antiferromagnetic"}, "notes_on_the_results": {"notes": ["The direction of the lowest principal value lies 35° from the normal to a and c.", "The conductivity would be 13% higher without four-phonon scattering, and unchanged in the relaxation-time approximation.", "Our own correction for the longest sound waves, which phono3py's mesh samples poorly, gives 9% of the conductivity.", "The grains' walls are taken to scatter every phonon. The conductivity in grains includes 0.41 W/(m K) of tunnelling, which was calculated again with the walls' scattering added to the modes' widths. The values by axis within one grain include tunnelling.", "Tunnelling isn't calculated again for the mean values without four-phonon scattering and with one isotope of each element, but is held at 0.41 W/(m K).", "By the fitted force constants, the lowest optical mode at Γ is 55 cm⁻¹, moving the atoms mostly along b, with 35% of its kinetic energy on Te (25% on Te2 and 11% on Te1), 30% on Ba and 17% on O; and the lowest mode of the waves that double the cell, at q = (0, 1/2, 0), is 30 cm⁻¹, with 44% of its kinetic energy on Te (35% on Te2), 22% on Ba and 17% on O. Under 40 cm⁻¹ the fit can be off by tens of cm⁻¹, and can hide a weak instability. A mode can be low because its atoms are heavy, so these shares needn't show which atom is held most loosely.", "At 600 K its phonons are strongly damped. Heat then also shifts their frequencies, which is left out, and can change the value by a third or more.", "A separate calculation of its harmonic spectrum, by frozen waves, found no imaginary mode at its own wavevectors."]}, "run_times": {"this_property": ["Drawing of randomly displaced supercells: 5 s on 4 vCPUs (AMD EPYC).", "r²SCAN+U single point, 74 runs (spin-polarised): from 22 s (114 atoms, 1 k-point) to 2.8 min (190 atoms, 4 k-points) on 16 vCPUs (AMD EPYC), summing to 92 min.", "PBEsol+U single point, 2 runs (38 atoms, spin-polarised): 19 s (18 k-points) and 42 s (60 k-points) on 16 vCPUs (AMD EPYC).", "PBEsol+U relaxation (38 atoms, 18 k-points, spin-polarised, 8 steps): 35 s on 16 vCPUs (AMD EPYC).", "PBEsol+U single point with band energies, 3 runs (38 atoms, 60 k-points, spin-polarised): from 38 s (bands at 15 k-points) to 2.0 min (bands at 94 k-points) on 16 vCPUs (AMD EPYC), summing to 4.1 min.", "PBEsol+U DFPT permittivity and Born charges with their ground state (38 atoms, 18 k-points, further k-points of its own for the field's response, spin-polarised): 2.2 min on 16 vCPUs (AMD EPYC).", "phono3py and FourPhonon, phonon Boltzmann transport with three-phonon scattering and randomly sampled four-phonon processes, after a fit of force constants to given forces (19 atoms, 315 three-phonon q-points): 21 min on 16 vCPUs (AMD EPYC).", "Together these used 32 vCPU-hours."]}}